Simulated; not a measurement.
{"formula": "Pt2NiSn", "space_group": "I4/mmm", "property": "orbital make-up of the electronic states", "method": {"name": "r²SCAN, with Löwdin's projections of the states", "program": "our DFT code", "known_error": "In our tests on 61 crystals, our DFT code and VASP agreed within 0.05 eV on a centre and 1 point on a share nine times in ten, but another choice of orbitals often changes a share by 10 to 60% of itself, and typically moves a centre by 0.1 eV, or by 0.3 for an early metal's d and 0.7 for a metal's p."}, "notes": ["Our DFT code projects the states on free atoms' orbitals, made orthogonal by Löwdin's method, and our own script averages over energy, so counts and shares are approximate.", "A shell's centre is the mean energy of the middle 80% of its filled states, over all its element's atoms, and its marks are the means around their 10% and 90% points. Its count includes its share of the bonds, so a formally empty shell has one too.", "Energies are from the Fermi level, and states are counted down to −12 eV, or −17 for Sn 5s and Sn 5p. A shell may have gaps between its marks, so its centre is a mean and needn't be a level. Weight in a distant band can pull a mark far out, and the centre too.", "Densities of states are of both spins, and are converged to about 5%, except beside narrow peaks and in dips. Those at the Fermi level are averaged over about 0.1 eV, so beside a steep edge they take in its tail.", "The rest of the states lies in shells that aren't named, such as most elements' outer s, or in no orbital, as between the atoms. Most metals' empty p shells aren't projected on, so their neighbours' counts and shares take in part of that weight.", "These states are calculated without spin–orbit coupling, which would split Pt 5d and Sn 5p."], "caution": "The crystal's structure or ground state is in some doubt; see the notes after the results.", "values": {"filled_shells": {"Pt 5d": {"electrons_per_atom": 9.1, "centre_eV": -3.76, "lower_mark_eV": -6.0, "upper_mark_eV": -1.4}, "Ni 3d": {"electrons_per_atom": 8.9, "centre_eV": -1.22, "lower_mark_eV": -3.4, "upper_mark_eV": -0.3}, "Sn 5s": {"electrons_per_atom": 1.4, "centre_eV": -8.94, "lower_mark_eV": -10.8, "upper_mark_eV": -2.9}, "Sn 5p": {"electrons_per_atom": 2.8, "centre_eV": -4.96, "lower_mark_eV": -7.4, "upper_mark_eV": -1.5}}, "states_at_the_fermi_level_per_eV_per_atom": 0.45, "mean_states_per_eV_per_atom_in_ranges_from_the_fermi_level": {"−1.5 to 0 eV": 1.44, "−0.3 to 0 eV": 1.12, "0 to 0.3 eV": 0.33, "0 to 1.5 eV": 0.42}, "shares_at_the_fermi_level_percent": {"Ni 3d": 48, "Pt 5d": 35, "Sn 5p": 8, "Sn 5s": 2, "the rest": 7}, "states_at_the_fermi_level_per_eV_per_atom_of_its_element": {"Pt 5d": 0.32, "Ni 3d": 0.86, "Sn 5s": 0.03, "Sn 5p": 0.15}}, "structure": {"cell": {"a": 4.003, "c": 7.567}, "sites": [["Pt", "4d", 0, 0.5, 0.25], ["Ni", "2a", 0, 0, 0], ["Sn", "2b", 0, 0, 0.5]], "relaxed_in": "r²SCAN", "starting_structure": "a calculated one from the Alexandria database"}, "ground_state": {"method": "r²SCAN", "program": "our DFT code", "energy_above_hull_meV_per_atom": 60, "magnetic_order": "antiferromagnetic", "kind_of_order_is_decided_in_this_method": false}, "notes_on_the_results": {"notes": ["Within 1.5 eV of the Fermi level the density of states, per eV and atom and averaged over about 0.1 eV, is highest (2.04) at −1.15 eV. It stays above half of that from −1.38 to −0.12 eV. Within 1.5 eV of the Fermi level it is lowest (0.31) at +0.15 eV.", "The remaining notes are on the crystal's structure and ground state.", "Another structure of this formula, one built by analogy with a form of Pt₂NiGe, in space group P4/mmm, lies 40 meV per atom below the crystal.", "The magnetic order is undecided, since the lowest states are too close to rank with confidence. Only some starts reach its moments, and DFT often gives such a metal moments that the real one lacks, so this one's may not be real."]}, "run_times": {"this_property": ["Our DFT code, r²SCAN single point with density of states (8 atoms, 405 k-points, 2,304-point k-mesh for the density of states, spin-polarised): 26 s on 16 vCPUs (Intel Xeon)."]}}